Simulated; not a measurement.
{"formula": "OsAl2", "space_group": "I4/mmm", "property": "electronic permittivity and Born charges", "method": {"name": "HSE06 perturbation theory, with the ions held, on the structure from r²SCAN", "program": "our DFT code", "known_error": "In our tests of HSE06 on 19 crystals without moments, the electronic permittivity was typically 2% from the measured one, and at worst 35% too low."}, "notes": ["The indices and the reflectance, at normal incidence, hold well below the gap and above the vibrations, and the polarisability is by Clausius and Mossotti's relation. A single permittivity is a mean over directions, and the single index and the reflectance follow from the mean electronic permittivity. The principal indices are listed lowest first, and the birefringence is their spread.", "Tensors have x along a and y in the plane of a and b, and a Born tensor is that of the atom at its site's listed position, with a row for each direction of the field.", "The structure's stability wasn't tested in HSE06.", "The values leave out spin–orbit coupling.", "The remaining notes are on the crystal's structure and ground state.", "In an intermetallic compound, boride, carbide or silicide of a transition metal, the gap in r²SCAN can be too wide as well as too narrow."], "caution": "Some of these results are doubtful; see the notes after them.", "structure": {"cell": {"a": 3.157, "c": 8.31}, "sites": [["Os", "2a", 0, 0, 0], ["Al", "4e", 0, 0, 0.3387]], "relaxed_in": "r²SCAN", "starting_structure": "a calculated one from the Materials Project"}, "values": {"electronic_permittivity": 14.0, "refractive_index": 3.74, "principal_refractive_indices": [3.691, 3.691, 3.838], "birefringence": 0.147, "reflectance_below_the_gap": 0.334, "electronic_polarisability_Å3_per_formula_unit": 8.03, "electronic_permittivity_tensor": [[13.6, 0, 0], [0, 13.6, 0], [0, 0, 14.7]], "born_charges_e": [{"site": "Os", "mean": -5.9, "tensor": [[-6.21, 0, 0], [0, -6.21, 0], [0, 0, -5.28]]}, {"site": "Al", "mean": 2.95, "tensor": [[3.1, 0, 0], [0, 3.1, 0], [0, 0, 2.64]]}]}, "ground_state": {"method": "r²SCAN", "program": "our DFT code", "energy_above_hull_meV_per_atom": 0, "magnetic_order": "none"}, "notes_on_the_results": {"notes": ["Where the gap without exact exchange is narrow or closed, as it is here, HSE06's electronic permittivity can be far off.", "The remaining notes are on the crystal's structure and ground state.", "An estimate puts this formula's other structure higher. It rests on a stored DFT result in VASP's r²SCAN+rVV10, shifted by a fit to the scale of our DFT code's r²SCAN. Only the shift depends on a structure that a learned potential relaxed."]}, "run_times": {"this_property": ["Our DFT code, HSE06 single point (3 atoms, 200 k-points): 6 s on 16 vCPUs (AMD EPYC).", "Our DFT code, HSE06 DFPT permittivity and Born charges with their ground state (3 atoms, 200 k-points, 1,536-point k-mesh for the field's response in a reduced basis, 4×4×4 k-mesh for the exact exchange in that response): 5.0 min on 16 vCPUs (AMD EPYC).", "Together these used 81 vCPU-minutes."]}}